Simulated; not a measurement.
{"formula": "K3Os(SO2)(CN)4·H2O", "space_group": "P-1", "property": "surface energy and band edges", "of": {"face": "(0 0 1)", "termination": "2 K, with 2 N at 0.77 Å beneath it as cut"}, "method": {"name": "r²SCAN+rVV10 on a slab, with HSE06 for the band edges that are marked so", "program": "dft", "known_error": "In our tests on ten faces, ionisation energies were on average 0.4 eV off in HSE06 and 0.8 in r²SCAN, and up to 1.1 and 1.7 too low (MgO), and seven faces' affinities 0.3 and 0.4 eV off on average, and up to 0.9 and 1.2; the surface energy is untested."}, "notes": ["The slab is bare and stoichiometric. A learned potential (PET-OMat) chose its cut and starting positions, from which r²SCAN+rVV10 relaxed it, with its middle held. A reconstruction may have been missed.", "The values leave out spin–orbit coupling.", "The remaining notes are on the crystal's structure and ground state.", "The gap in r²SCAN+rVV10 is typically 20 to 30% too narrow, by our tests."], "values": {"surface_energy_J_per_m2": 0.34, "ionisation_energy_eV": 4.69, "electron_affinity_eV": 2.05, "ionisation_energy_hse06_eV": 5.22, "electron_affinity_hse06_eV": 1.77, "gap_at_face_eV": 2.64, "tensile_surface_stress_averaged_over_directions_N_per_m": -0.4, "outer_atoms_move_out_from_slab_middle_A": {"K": {"least": -0.51, "greatest": -0.17}}}, "structure": {"cell": {"a": 7.863, "b": 8.732, "c": 8.913, "alpha": 84.56, "beta": 64.25, "gamma": 82.69}, "sites": [["K", "2i", -0.0001, 0.2478, 0.0831], ["K", "2i", 0.2213, 0.3813, 0.5702], ["K", "2i", 0.239, 0.8551, 0.4392], ["Os", "2i", 0.4932, 0.3411, 0.0587], ["C", "2i", 0.2888, 0.2208, 0.2342], ["C", "2i", 0.3195, 0.8476, 0.0013], ["C", "2i", 0.4159, 0.6301, 0.7637], ["C", "2i", 0.4146, 0.2834, 0.885], ["O", "2i", 0.081, 0.5349, 0.1237], ["O", "2i", 0.1706, 0.0439, 0.6894], ["O", "2i", 0.1898, 0.5912, 0.3275], ["N", "2i", 0.1576, 0.1656, 0.3378], ["N", "2i", 0.1956, 0.9459, 0.0443], ["N", "2i", 0.3602, 0.6337, 0.6611], ["N", "2i", 0.3749, 0.237, 0.7868], ["H", "2i", 0.0424, 0.0517, 0.7794], ["H", "2i", 0.2488, 0.0811, 0.7355], ["S", "2i", 0.2511, 0.5435, 0.1542]], "relaxed_in": "r²SCAN+rVV10", "starting_structure": "a measured one from the Crystallography Open Database", "slab": {"atoms": 108, "thickness_A": 24.1, "surface_cell": {"a": 7.86, "b": 8.73, "gamma": 82.7}}}, "ground_state": {"method": "r²SCAN+rVV10", "program": "dft", "energy_above_hull_meV_per_atom": 159, "magnetic_order": "none"}, "notes_on_the_results": {"notes": ["The cut breaks 11.7 K–N (2.90 to 3.16 Å), 5.9 K–C (3.10 to 3.23 Å) and 5.9 K–O (2.72 to 2.77 Å) bonds per nm², for the two new faces together.", "Another cut of this face gives 0.38 J/m²."]}, "run_times": {"this_property": ["The learned potential PET-OMat, first guess at the structure, which DFT may not use (36 atoms): 19 s on 4 vCPUs (AMD EPYC).", "The learned potential PET-OMat, screening and relaxations of candidate slabs, 4 runs: from 2.8 min (at most 128 atoms, 1 face) to 14 min (at most 128 atoms, 14 faces) on 16 vCPUs (Intel Xeon), summing to 29 min.", "r²SCAN+rVV10 relaxation in a fixed cell, 10 runs (cell with vacuum): from 25 s (72 atoms, 6 k-points, 6 steps) to 96 s (72 atoms, 4 k-points, 8 steps) on 16 vCPUs, summing to 9.6 min.", "r²SCAN+rVV10 single point, 18 runs: from 7 s (36 atoms, 3×3×3 k-mesh) to 86 s (108 atoms, 9 k-points, cell with vacuum) on 16 vCPUs, summing to 12 min.", "r²SCAN+rVV10 single point with band energies, 7 runs: from 7 s (36 atoms, 3×3×3 k-mesh, bands at 1 k-point) to 3.4 min (108 atoms, 9 k-points, bands at 20 k-points, cell with vacuum) on 16 vCPUs, summing to 11 min.", "HSE06 single point with band energies (36 atoms, 3×3×3 k-mesh, bands at 3 k-points): 40 s on 32 vCPUs (Intel Xeon).", "HSE06 single point, 5 runs (72 atoms, 4 k-points, cell with vacuum): 89 s to 2.9 min each on 16 vCPUs (Intel Xeon), summing to 9.9 min.", "Together these used 19 vCPU-hours.", "These runs were for 5 cuts of its faces together."]}}